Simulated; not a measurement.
{"material": "Al₀.₇₅Ga₀.₂₅N/Al₀.₈₇₅Ga₀.₁₂₅N on AlN(10−10)", "family": "junctions of wurtzite nitrides and oxides", "design": {"substrate": "AlN", "face": "10-10", "first": "Al0.75Ga0.25N", "second": "Al0.875Ga0.125N"}, "junction": "Al₀.₇₅Ga₀.₂₅N/Al₀.₈₇₅Ga₀.₁₂₅N on AlN(10−10)", "substrate": "AlN", "face": "10-10", "method": "VASP. Each layer is strained to the substrate's lattice and relaxed in r²SCAN+rVV10. Its band edges are HSE06's, plus the shift that spin–orbit coupling gives the valence edge in r²SCAN. A superlattice of the two, relaxed in r²SCAN, lines them up. An alloy's conduction edge is the centre of its lowest unfolded valley.", "check_against_measurements": {"summary": "Against ten measured wurtzite junctions, all with GaN or ZnO as one side, changes in the barrier for holes were worse than predicting none. That comes from ScAlN on GaN, which missed a second-hand value (Jin et al., 2020, as quoted by Lonergan et al., 2026) by 0.79 eV. Our DFT code gives the same barrier within 0.01, and the cause is unchecked. Scandium was left out of these rules after that was seen. The other nine missed by 0.07 on average, where their measured barriers average only 0.11 and none is over 0.25, so they miss the bar too. Of four barriers for electrons, two came out at about half the measured value, and one at over twice it. Larger barriers are unchecked, and the gaps weren't scored.", "properties": {"barrier for electrons": {"bar": "missed, with only four measured junctions against the six needed, which were 0.18 eV off on barriers that average 0.33", "least_change_taken_as_resolved": "0.35 eV"}, "barrier for holes": {"bar": "missed, with an error in a change of 0.25 eV, or 0.09 without one junction with scandium, where predicting no change has 0.17 and the bar is half of that", "least_change_taken_as_resolved": "0.35 eV"}}, "failed": {"barrier for holes, counting one junction with scandium, which was then left out of the family": "an error in a change of 0.25 eV, against a bar of 0.09 and 0.17 for predicting no change"}}, "limits": "The atoms are at rest and the interfaces abrupt. Each layer is taken as coherent and uniform, whether or not it could be grown so. This method's gaps are mostly too small, by up to about 0.3 eV in cubic III–V compounds, 0.5 in cubic II–VI ones and 0.9 in ZnO, so it can close a narrow gap that is really open. An alloy's small cell can split its top valence bands without any strain, which lifts its valence edge. The small cell also mixes the valleys, so the conduction edge can lie 0.3 eV above the cell's lowest level, and is then uncertain by about 0.1.", "definition": "A barrier is the step in energy that a carrier meets in passing from the first layer into the second, as the mean of the superlattice's two interfaces. For electrons it is the second layer's conduction edge less the first's, and for holes the first layer's valence edge less the second's.", "barriers_eV": {"HSE06": {"electrons": 0.188, "holes": 0.12}, "HSE06 with spin–orbit coupling": {"electrons": 0.188, "holes": 0.12}}, "alignment_as_calculated": "of type I, with both carriers in the first layer, though its smaller barrier is near enough to zero for the method's error to change the type", "first_layer": {"material": "Al0.75Ga0.25N", "cell": "one special quasirandom structure of 32 atoms", "unstrained_a_by_Vegards_law_A": 3.122, "mean_strain_in_plane_percent": -0.85, "strain_along_growth_axis_percent": 0.49, "mean_tensile_stress_in_plane_GPa": -3.9, "mean_bond_lengths_A": {"Al–N": 1.883, "Ga–N": 1.934}, "band_gap_eV": {"HSE06": 4.99, "HSE06 with spin–orbit coupling": 4.989}, "HSE06_valleys_above_conduction_edge_eV": {"Γ": [0.0], "U": [1.06, 1.11, 1.06], "K": [1.35], "M": [1.73, 1.92, 1.74]}, "r2SCAN_splitting_of_top_two_valence_bands_by_strain_and_the_cells_low_symmetry_eV": 0.144, "structure_before_relaxing": {"cell_A": [[9.94, 0.0, 0.0], [0.0, 6.204, 0.0], [0.0, -3.102, 5.435]], "symbols": ["Al", "N", "Al", "N", "Al", "N", "Ga", "N", "Al", "N", "Al", "N", "Al", "N", "Al", "N", "Al", "N", "Ga", "N", "Al", "N", "Al", "N", "Al", "N", "Ga", "N", "Ga", "N", "Al", "N"], "positions_A": [[1.242, -0.0, 1.812], [3.106, -0.0, 1.812], [3.728, 1.551, 0.906], [0.621, 1.551, 0.906], [1.242, -1.551, 4.529], [3.106, -1.551, 4.529], [3.728, -0.0, 3.623], [0.621, -0.0, 3.623], [1.242, 3.102, 1.812], [3.106, 3.102, 1.812], [3.728, 4.653, 0.906], [0.621, 4.653, 0.906], [1.242, 1.551, 4.529], [3.106, 1.551, 4.529], [3.728, 3.102, 3.623], [0.621, 3.102, 3.623], [6.212, -0.0, 1.812], [8.076, -0.0, 1.812], [8.698, 1.551, 0.906], [5.591, 1.551, 0.906], [6.212, -1.551, 4.529], [8.076, -1.551, 4.529], [8.698, -0.0, 3.623], [5.591, -0.0, 3.623], [6.212, 3.102, 1.812], [8.076, 3.102, 1.812], [8.698, 4.653, 0.906], [5.591, 4.653, 0.906], [6.212, 1.551, 4.529], [8.076, 1.551, 4.529], [8.698, 3.102, 3.623], [5.591, 3.102, 3.623]]}, "structure_after_relaxing": {"cell_A": [[9.94, 0.0, 0.0], [0.0, 6.204, 0.0], [0.0, -3.102, 5.434]], "symbols": ["Al", "N", "Al", "N", "Al", "N", "Ga", "N", "Al", "N", "Al", "N", "Al", "N", "Al", "N", "Al", "N", "Ga", "N", "Al", "N", "Al", "N", "Al", "N", "Ga", "N", "Ga", "N", "Al", "N"], "positions_A": [[1.236, 0.002, 1.816], [3.112, 0.004, 1.777], [3.708, 1.552, 0.901], [0.687, 1.554, 0.902], [1.224, -1.553, 4.527], [3.102, -1.585, 4.555], [3.703, -0.002, 3.62], [0.644, -0.003, 3.614], [1.247, 3.1, 1.819], [3.134, 3.099, 1.819], [3.695, 4.652, 0.904], [0.7, 4.65, 0.905], [1.22, 1.553, 4.525], [3.105, 1.585, 4.551], [3.699, 3.104, 3.621], [0.641, 3.105, 3.611], [6.182, 0.001, 1.808], [8.062, -0.001, 1.855], [8.683, 1.553, 0.904], [5.605, 1.551, 0.895], [6.193, -1.556, 4.53], [8.083, -1.554, 4.495], [8.689, -0.006, 3.619], [5.636, -0.033, 3.6], [6.167, 3.102, 1.816], [8.05, 3.101, 1.859], [8.698, 4.649, 0.914], [5.582, 4.654, 0.936], [6.199, 1.558, 4.533], [8.142, 1.553, 4.498], [8.692, 3.107, 3.617], [5.578, 3.137, 3.601]]}}, "second_layer": {"material": "Al0.875Ga0.125N", "cell": "one special quasirandom structure of 32 atoms", "unstrained_a_by_Vegards_law_A": 3.112, "mean_strain_in_plane_percent": -0.42, "strain_along_growth_axis_percent": 0.24, "mean_tensile_stress_in_plane_GPa": -2.0, "mean_bond_lengths_A": {"Al–N": 1.885, "Ga–N": 1.936}, "band_gap_eV": {"HSE06": 5.298, "HSE06 with spin–orbit coupling": 5.297}, "HSE06_valleys_above_conduction_edge_eV": {"Γ": [0.0], "U": [0.87, 0.89, 0.87], "K": [1.05], "M": [1.66, 1.73, 1.66]}, "r2SCAN_splitting_of_top_two_valence_bands_by_strain_and_the_cells_low_symmetry_eV": 0.168, "structure_before_relaxing": {"cell_A": [[9.94, 0.0, 0.0], [0.0, 6.204, 0.0], [0.0, -3.102, 5.404]], "symbols": ["Al", "N", "Al", "N", "Al", "N", "Al", "N", "Al", "N", "Al", "N", "Al", "N", "Al", "N", "Al", "N", "Al", "N", "Al", "N", "Al", "N", "Al", "N", "Ga", "N", "Ga", "N", "Al", "N"], "positions_A": [[1.242, -0.0, 1.801], [3.106, -0.0, 1.801], [3.728, 1.551, 0.901], [0.621, 1.551, 0.901], [1.242, -1.551, 4.503], [3.106, -1.551, 4.503], [3.728, -0.0, 3.603], [0.621, -0.0, 3.603], [1.242, 3.102, 1.801], [3.106, 3.102, 1.801], [3.728, 4.653, 0.901], [0.621, 4.653, 0.901], [1.242, 1.551, 4.503], [3.106, 1.551, 4.503], [3.728, 3.102, 3.603], [0.621, 3.102, 3.603], [6.212, -0.0, 1.801], [8.076, -0.0, 1.801], [8.698, 1.551, 0.901], [5.591, 1.551, 0.901], [6.212, -1.551, 4.503], [8.076, -1.551, 4.503], [8.698, -0.0, 3.603], [5.591, -0.0, 3.603], [6.212, 3.102, 1.801], [8.076, 3.102, 1.801], [8.698, 4.653, 0.901], [5.591, 4.653, 0.901], [6.212, 1.551, 4.503], [8.076, 1.551, 4.503], [8.698, 3.102, 3.603], [5.591, 3.102, 3.603]]}, "structure_after_relaxing": {"cell_A": [[9.94, 0.0, 0.0], [0.0, 6.204, 0.0], [0.0, -3.102, 5.403]], "symbols": ["Al", "N", "Al", "N", "Al", "N", "Al", "N", "Al", "N", "Al", "N", "Al", "N", "Al", "N", "Al", "N", "Al", "N", "Al", "N", "Al", "N", "Al", "N", "Ga", "N", "Ga", "N", "Al", "N"], "positions_A": [[1.237, 0.008, 1.804], [3.124, 0.006, 1.804], [3.71, 1.551, 0.897], [0.635, 1.551, 0.898], [1.225, -1.551, 4.505], [3.114, -1.551, 4.509], [3.699, -0.004, 3.601], [0.645, -0.002, 3.597], [1.237, 3.094, 1.804], [3.124, 3.096, 1.804], [3.695, 4.653, 0.902], [0.706, 4.653, 0.9], [1.234, 1.551, 4.496], [3.128, 1.551, 4.502], [3.699, 3.106, 3.601], [0.645, 3.104, 3.597], [6.183, 0.003, 1.803], [8.074, 0.034, 1.825], [8.679, 1.551, 0.9], [5.605, 1.551, 0.894], [6.194, -1.551, 4.504], [8.096, -1.551, 4.505], [8.691, -0.007, 3.598], [5.583, -0.037, 3.581], [6.183, 3.099, 1.803], [8.074, 3.068, 1.825], [8.699, 4.653, 0.908], [5.587, 4.653, 0.937], [6.188, 1.551, 4.502], [8.133, 1.551, 4.468], [8.691, 3.109, 3.598], [5.583, 3.139, 3.581]]}}, "superlattice_before_relaxing": {"cell_A": [[9.94, 0.0, 0.0], [0.0, 6.204, 0.0], [0.0, 0.0, 21.675]], "symbols": ["Al", "N", "Al", "N", "Al", "N", "Ga", "N", "Al", "N", "Al", "N", "Al", "N", "Al", "N", "Al", "N", "Ga", "N", "Al", "N", "Al", "N", "Al", "N", "Ga", "N", "Ga", "N", "Al", "N", "Al", "N", "Al", "N", "Al", "N", "Ga", "N", "Al", "N", "Al", "N", "Al", "N", "Al", "N", "Al", "N", "Ga", "N", "Al", "N", "Al", "N", "Al", "N", "Ga", "N", "Ga", "N", "Al", "N", "Al", "N", "Al", "N", "Al", "N", "Al", "N", "Al", "N", "Al", "N", "Al", "N", "Al", "N", "Al", "N", "Al", "N", "Al", "N", "Al", "N", "Al", "N", "Ga", "N", "Ga", "N", "Al", "N", "Al", "N", "Al", "N", "Al", "N", "Al", "N", "Al", "N", "Al", "N", "Al", "N", "Al", "N", "Al", "N", "Al", "N", "Al", "N", "Al", "N", "Al", "N", "Ga", "N", "Ga", "N", "Al", "N"], "positions_A": [[1.236, 0.002, 1.816], [3.112, 0.004, 1.777], [3.708, 1.552, 0.901], [0.687, 1.554, 0.902], [1.224, 4.651, 4.527], [3.102, 4.619, 4.555], [3.703, 6.202, 3.62], [0.644, 6.201, 3.614], [1.247, 3.1, 1.819], [3.134, 3.099, 1.819], [3.695, 4.652, 0.904], [0.7, 4.65, 0.905], [1.22, 1.553, 4.525], [3.105, 1.585, 4.551], [3.699, 3.104, 3.621], [0.641, 3.105, 3.611], [6.182, 0.001, 1.808], [8.062, 6.203, 1.855], [8.683, 1.553, 0.904], [5.605, 1.551, 0.895], [6.193, 4.648, 4.53], [8.083, 4.65, 4.495], [8.689, 6.198, 3.619], [5.636, 6.171, 3.6], [6.167, 3.102, 1.816], [8.05, 3.101, 1.859], [8.698, 4.649, 0.914], [5.582, 4.654, 0.936], [6.199, 1.558, 4.533], [8.142, 1.553, 4.498], [8.692, 3.107, 3.617], [5.578, 3.137, 3.601], [1.236, 3.104, 7.25], [3.112, 3.106, 7.212], [3.708, 4.654, 6.336], [0.687, 4.656, 6.336], [1.224, 1.549, 9.961], [3.102, 1.517, 9.989], [3.703, 3.1, 9.054], [0.644, 3.099, 9.048], [1.247, 6.202, 7.253], [3.134, 6.201, 7.253], [3.695, 1.55, 6.338], [0.7, 1.548, 6.339], [1.22, 4.655, 9.959], [3.105, 4.687, 9.985], [3.699, 0.002, 9.055], [0.641, 0.003, 9.045], [6.182, 3.103, 7.242], [8.062, 3.101, 7.289], [8.683, 4.655, 6.338], [5.605, 4.653, 6.329], [6.193, 1.546, 9.965], [8.083, 1.548, 9.929], [8.689, 3.096, 9.053], [5.636, 3.069, 9.034], [6.167, 6.204, 7.25], [8.05, 6.203, 7.293], [8.698, 1.547, 6.348], [5.582, 1.552, 6.37], [6.199, 4.66, 9.967], [8.142, 4.655, 9.932], [8.692, 0.005, 9.051], [5.578, 0.035, 9.035], [1.237, 0.008, 12.672], [3.124, 0.006, 12.672], [3.71, 1.551, 11.766], [0.635, 1.551, 11.766], [1.225, 4.653, 15.374], [3.114, 4.653, 15.377], [3.699, 6.2, 14.469], [0.645, 6.202, 14.465], [1.237, 3.094, 12.672], [3.124, 3.096, 12.672], [3.695, 4.653, 11.771], [0.706, 4.653, 11.768], [1.234, 1.551, 15.364], [3.128, 1.551, 15.37], [3.699, 3.106, 14.469], [0.645, 3.104, 14.465], [6.183, 0.003, 12.671], [8.074, 0.034, 12.693], [8.679, 1.551, 11.768], [5.605, 1.551, 11.762], [6.194, 4.653, 15.372], [8.096, 4.653, 15.374], [8.691, 6.197, 14.467], [5.583, 6.167, 14.449], [6.183, 3.099, 12.671], [8.074, 3.068, 12.693], [8.699, 4.653, 11.776], [5.587, 4.653, 11.805], [6.188, 1.551, 15.37], [8.133, 1.551, 15.336], [8.691, 3.109, 14.467], [5.583, 3.139, 14.449], [1.237, 3.11, 18.075], [3.124, 3.108, 18.075], [3.71, 4.653, 17.169], [0.635, 4.653, 17.17], [1.225, 1.551, 20.777], [3.114, 1.551, 20.78], [3.699, 3.098, 19.872], [0.645, 3.1, 19.868], [1.237, 6.196, 18.075], [3.124, 6.198, 18.075], [3.695, 1.551, 17.174], [0.706, 1.551, 17.171], [1.234, 4.653, 20.767], [3.128, 4.653, 20.773], [3.699, 0.004, 19.872], [0.645, 0.002, 19.868], [6.183, 3.105, 18.074], [8.074, 3.136, 18.096], [8.679, 4.653, 17.171], [5.605, 4.653, 17.165], [6.194, 1.551, 20.775], [8.096, 1.551, 20.777], [8.691, 3.095, 19.87], [5.583, 3.065, 19.852], [6.183, 6.201, 18.074], [8.074, 6.17, 18.096], [8.699, 1.551, 17.179], [5.587, 1.551, 17.208], [6.188, 4.653, 20.773], [8.133, 4.653, 20.739], [8.691, 0.007, 19.87], [5.583, 0.037, 19.852]]}, "superlattice_after_relaxing": {"cell_A": [[9.94, 0.0, 0.0], [0.0, 6.204, 0.0], [0.0, 0.0, 21.675]], "symbols": ["Al", "N", "Al", "N", "Al", "N", "Ga", "N", "Al", "N", "Al", "N", "Al", "N", "Al", "N", "Al", "N", "Ga", "N", "Al", "N", "Al", "N", "Al", "N", "Ga", "N", "Ga", "N", "Al", "N", "Al", "N", "Al", "N", "Al", "N", "Ga", "N", "Al", "N", "Al", "N", "Al", "N", "Al", "N", "Al", "N", "Ga", "N", "Al", "N", "Al", "N", "Al", "N", "Ga", "N", "Ga", "N", "Al", "N", "Al", "N", "Al", "N", "Al", "N", "Al", "N", "Al", "N", "Al", "N", "Al", "N", "Al", "N", "Al", "N", "Al", "N", "Al", "N", "Al", "N", "Al", "N", "Ga", "N", "Ga", "N", "Al", "N", "Al", "N", "Al", "N", "Al", "N", "Al", "N", "Al", "N", "Al", "N", "Al", "N", "Al", "N", "Al", "N", "Al", "N", "Al", "N", "Al", "N", "Al", "N", "Ga", "N", "Ga", "N", "Al", "N"], "positions_A": [[1.238, 0.003, 1.816], [3.114, 0.004, 1.767], [3.709, 1.557, 0.895], [0.691, 1.555, 0.904], [1.225, 4.651, 4.529], [3.103, 4.619, 4.555], [3.705, 6.202, 3.615], [0.647, 6.201, 3.615], [1.249, 3.1, 1.822], [3.134, 3.099, 1.82], [3.697, 4.648, 0.899], [0.704, 4.65, 0.908], [1.223, 1.554, 4.525], [3.108, 1.585, 4.55], [3.7, 3.105, 3.622], [0.641, 3.105, 3.613], [6.184, 0.002, 1.809], [8.065, 6.205, 1.855], [8.683, 1.555, 0.9], [5.605, 1.552, 0.9], [6.194, 4.648, 4.533], [8.084, 4.651, 4.499], [8.692, 6.198, 3.62], [5.638, 6.171, 3.601], [6.169, 3.102, 1.82], [8.052, 3.102, 1.861], [8.7, 4.65, 0.914], [5.582, 4.654, 0.943], [6.201, 1.557, 4.533], [8.145, 1.553, 4.5], [8.693, 3.108, 3.62], [5.58, 3.137, 3.604], [1.238, 3.104, 7.25], [3.115, 3.105, 7.214], [3.709, 4.654, 6.337], [0.689, 4.656, 6.338], [1.212, 1.547, 9.965], [3.093, 1.513, 9.995], [3.703, 3.096, 9.061], [0.646, 3.099, 9.048], [1.249, 6.202, 7.253], [3.135, 6.202, 7.254], [3.697, 1.551, 6.338], [0.703, 1.548, 6.339], [1.223, 4.657, 9.953], [3.109, 4.69, 9.986], [3.699, 0.005, 9.056], [0.64, 0.003, 9.042], [6.183, 3.102, 7.243], [8.063, 3.099, 7.296], [8.683, 4.656, 6.346], [5.605, 4.653, 6.332], [6.205, 1.545, 9.967], [8.102, 1.548, 9.976], [8.69, 3.09, 9.062], [5.64, 3.065, 9.035], [6.168, 6.205, 7.25], [8.05, 6.208, 7.299], [8.701, 1.548, 6.349], [5.583, 1.552, 6.371], [6.199, 4.661, 9.962], [8.142, 4.655, 9.927], [8.692, 0.011, 9.059], [5.581, 0.039, 9.036], [1.236, 0.007, 12.672], [3.122, 0.005, 12.681], [3.708, 1.546, 11.772], [0.63, 1.55, 11.766], [1.223, 4.653, 15.373], [3.112, 4.652, 15.377], [3.698, 6.199, 14.473], [0.643, 6.201, 14.465], [1.236, 3.094, 12.669], [3.123, 3.096, 12.67], [3.695, 4.657, 11.776], [0.703, 4.653, 11.765], [1.233, 1.551, 15.363], [3.127, 1.551, 15.371], [3.697, 3.106, 14.468], [0.644, 3.104, 14.463], [6.181, 0.003, 12.67], [8.071, 0.033, 12.693], [8.678, 1.55, 11.771], [5.603, 1.55, 11.757], [6.193, 4.652, 15.37], [8.094, 4.652, 15.369], [8.69, 6.197, 14.465], [5.582, 6.166, 14.448], [6.181, 3.099, 12.667], [8.072, 3.068, 12.692], [8.698, 4.653, 11.774], [5.587, 4.653, 11.8], [6.187, 1.551, 15.369], [8.133, 1.551, 15.333], [8.69, 3.109, 14.464], [5.582, 3.139, 14.446], [1.236, 3.11, 18.075], [3.122, 3.108, 18.072], [3.708, 4.653, 17.167], [0.633, 4.653, 17.169], [1.235, 1.552, 20.773], [3.121, 1.554, 20.774], [3.698, 3.1, 19.867], [0.643, 3.1, 19.869], [1.236, 6.195, 18.076], [3.122, 6.197, 18.074], [3.694, 1.551, 17.174], [0.705, 1.551, 17.172], [1.232, 4.652, 20.773], [3.125, 4.65, 20.772], [3.698, 0.002, 19.871], [0.644, 0.002, 19.871], [6.182, 3.106, 18.073], [8.073, 3.139, 18.09], [8.678, 4.653, 17.164], [5.603, 4.653, 17.163], [6.182, 1.552, 20.773], [8.075, 1.551, 20.729], [8.691, 3.1, 19.861], [5.58, 3.068, 19.85], [6.182, 6.199, 18.074], [8.073, 6.166, 18.091], [8.698, 1.551, 17.178], [5.586, 1.551, 17.209], [6.188, 4.653, 20.777], [8.134, 4.652, 20.743], [8.691, 0.002, 19.862], [5.58, 0.034, 19.851]]}, "run_times": ["r²SCAN+rVV10 relaxation of a strained layer in VASP, 2 runs (32 atoms): 843 to 874 s each on 16 vCPUs (AMD EPYC, Intel Xeon).", "r²SCAN and HSE06 levels of a strained layer in VASP, 2 runs (32 atoms): 850 to 1,165 s each on 16 vCPUs (AMD EPYC).", "r²SCAN levels of a strained layer, without and with spin–orbit coupling, in VASP, 2 runs (32 atoms): 291 to 662 s each on 16 vCPUs (AMD EPYC).", "r²SCAN relaxation of the superlattice in VASP (128 atoms): 470 s on 60 vCPUs (Intel Xeon)."]}